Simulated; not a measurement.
{"formula": "SrLaPtAu", "space_group": "Amm2", "property": "Bader charges", "method": {"name": "r²SCAN, with Bader's analysis of the density", "program": "our DFT code", "known_error": "In our tests on over 100 crystals, our DFT code's and VASP's mean charges of an element differed by 0.01 e in the median, and by about 0.3 e at most, in perchlorates, where our DFT code's match a calculation with all the electrons."}, "notes": ["A Bader charge is not an oxidation state: in a salt it's usually smaller, and in an alloy it also counts how the atoms share the space.", "Our own script averages the atoms' charges, and gives any maximum of the density on a bond between two like atoms of a non-metal or metalloid to those atoms.", "Electrons between the atoms, as in an electride, count as an atom's unless the density has a maximum there.", "The values leave out spin–orbit coupling."], "structure": {"cell": {"a": 4.504, "b": 4.108, "c": 11.68}, "sites": [["Sr", "2a", 0, 0, 0], ["La", "2b", 0.5, 0, 0.274], ["Pt", "2a", 0, 0, 0.7315], ["Au", "2b", 0.5, 0, 0.5614]], "relaxed_in": "r²SCAN", "starting_structure": "a calculated one from the Alexandria database"}, "values": {"mean_charges_e": {"Sr": 1.35, "La": 1.51, "Pt": -1.56, "Au": -1.3}, "mean_basin_volumes_Å3": {"Sr": 19.1, "La": 23.7, "Pt": 32.6, "Au": 32.6}}, "ground_state": {"method": "r²SCAN", "program": "our DFT code", "energy_above_hull_meV_per_atom": 72, "magnetic_order": "none"}, "run_times": {"this_property": ["Our DFT code, r²SCAN single point with Bader charges (4 atoms, 1,920 k-points): 71 s on 4 vCPUs (Intel Xeon)."]}}